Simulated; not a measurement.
{"formula": "MnV2O6", "space_group": "C2/m", "property": "band gap and magnetic moments under pressure", "method": {"name": "r²SCAN+U (U = 1.7 eV on Mn and 1 eV on V), from cells of slightly less and more volume with the shape and atoms relaxed, at 0 K", "program": "dft", "known_error": "In our tests of r²SCAN on nine mostly stiff crystals without moments, the gap's dE/d ln V was on average 1.0 eV from the measured one and its dE/dP 7 meV per GPa, though a soft crystal's error per GPa can be many times that, and those tests say nothing of a magnet's slopes."}, "notes": ["Those differ slightly, which adds to the error of any difference between the runs, and can by itself fail a check.", "The remaining notes are on the crystal's structure and ground state.", "In our tests on oxides of divalent Mn or Ni, the gap in r²SCAN with a U was mostly too narrow, by up to 1.8 eV.", "r²SCAN+U can choose the wrong magnetic order, or give one to a crystal that really has none."], "caution": "The crystal's structure or ground state is in some doubt; see the notes after the results.", "structure": {"cell": {"a": 9.326, "b": 3.505, "c": 6.743, "beta": 112.81}, "sites": [["Mn", "2a", 0, 0, 0], ["V", "4i", 0.1894, 0, 0.6487], ["O", "4i", 0.0332, 0, 0.7129], ["O", "4i", 0.3061, 0, 0.4348], ["O", "4i", 0.344, 0, 0.8838]], "relaxed_in": "r²SCAN+U (U = 1.7 eV on Mn and 1 eV on V)", "starting_structure": "a measured one from the Crystallography Open Database"}, "values": {"gap_slope_with_pressure_meV_per_GPa": null, "gap_slope_with_log_volume_eV": null, "least_direct_gap_slope_with_log_volume_eV": null, "log_moment_slope_with_log_volume": null, "hydrostatic_bulk_modulus_GPa": null}, "ground_state": {"method": "r²SCAN+U", "program": "dft", "energy_above_hull_meV_per_atom": 0, "band_gap_eV": 1.29, "magnetic_order": "ferromagnetic", "kind_of_order_is_decided_in_this_method": false}, "notes_on_the_results": {"notes": ["Under pressure the stress doesn't follow the strain smoothly, as happens near a transition, so the numbers that follow may be far off, and don't count as results. With 2% less and more volume (steps of 0.02 in ln V), and the shape and atoms relaxed, in the same magnetic order, the pressure changes by +1.56 and −0.80 GPa, which is a bulk modulus of 58.9 GPa. Each 1% of volume changes a by 0.23%, b by 0.01% and c by 0.44%, and the angles too. The r²SCAN+U gap changes by −178 meV when squeezed and by +146 meV when stretched. Those make no single slope. The squeezed side alone gives a dE/d ln V of 8.92 eV and the stretched side 7.31, and neither counts as a result. The least direct gap changes by −175 meV when squeezed and by +101 meV when stretched. Those make no single slope. The squeezed side alone gives a dE/d ln V of 8.74 eV and the stretched side 5.07, and neither counts as a result. The integral of the spin density's size, which is 0.58 μB per atom, changes by +0.24% when squeezed and by −0.16% when stretched, so d ln m/d ln V is −0.10. The net moment doesn't change.", "The remaining notes are on the crystal's structure and ground state.", "The magnetic order is undecided, since the lowest states are too close to rank with confidence.", "The gap depends on the order: in r²SCAN+U and on the same k-points, another state, with opposed spins and no net moment, has a gap that is 0.28 eV wider."]}, "run_times": {"this_property": ["r²SCAN+U relaxation in a fixed cell, 2 runs (9 atoms, 450 k-points, spin-polarised): 32 s (2 steps) and 86 s (7 steps) on 16 vCPUs (AMD EPYC).", "r²SCAN+U relaxation in a fixed cell, 7 runs (9 atoms, 450 k-points, spin-polarised): from 18 s (5 steps) to 30 s (6 steps) on 16 vCPUs (AMD EPYC), summing to 2.8 min.", "r²SCAN+U single point with band energies, 3 runs (9 atoms, 450 k-points, spin-polarised): from 10 s (bands at 90 k-points) to 12 s (bands at 81 k-points) on 16 vCPUs (AMD EPYC), summing to 33 s.", "Together these used 85 vCPU-minutes."]}}